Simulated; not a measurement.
{"formula": "Pd2RhS4", "space_group": "Imma", "property": "band gap", "method": {"name": "HSE06, without phonons or spin–orbit coupling", "program": "dft", "known_error": "In our tests HSE06 closed several narrow gaps, of up to 0.3 eV, and an optical one of 0.75 eV. A zero can also be false where the real crystal has a lower symmetry."}, "notes": ["The calculation keeps the crystal's symmetry, so it could miss a gap that needs orbitals or charges to order, or atoms to pair."], "structure": {"cell": {"a": 7.02, "b": 7.088, "c": 9.959}, "sites": [["Pd", "4a", 0, 0, 0], ["Pd", "4e", 0, 0.25, 0.6268], ["Rh", "4c", 0.25, 0.25, 0.25], ["S", "8h", 0, 0.0256, 0.2413], ["S", "8i", 0.2322, 0.25, 0.0122]], "relaxed_in": "r²SCAN", "starting_structure": "a guess, made by putting other elements into another crystal's structure, and relaxing or resizing it with learned potentials"}, "values": {"band_gap_eV": 0.0}, "ground_state": {"method": "r²SCAN", "program": "dft", "energy_above_hull_meV_per_atom": 69, "band_gap_eV": 0.0, "magnetic_order": "none"}, "run_times": {"this_property": ["HSE06 single point with band energies (14 atoms, 4×4×4 k-mesh, bands at 3 k-points): 36 s on 16 vCPUs (AMD EPYC).", "HSE06 single point (14 atoms, 4×4×4 k-mesh): 23 s on 16 vCPUs (AMD EPYC).", "Together these used 16 vCPU-minutes."]}}